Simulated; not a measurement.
{"formula": "ThO2", "space_group": "Fm-3m", "property": "the elastic constants, and the bulk, shear and Young's moduli, in a hybrid", "method": {"name": "small strains in a hybrid, starting from the crystal as relaxed in PBE0", "program": "dft", "run_in": "PBE0", "as_run": ["The DFT code strained the relaxed crystal in PBE0. Its stresses are corrected for a coarse k-mesh by runs of r²SCAN."], "in_general": "The crystal is strained slightly along each independent direction, in the hybrid that relaxed it and its own magnetic order. Each cell's atoms are relaxed on a coarse k-mesh, and r²SCAN's change of stress on a fine one corrects for that, except in a magnetic or correlated insulator, or where a strain nearly closes r²SCAN's gap. The moduli are Hill's means at 0 K. The DFT code relaxes the crystal and each strained cell's atoms, and gives the stresses. Our own scripts combine them and fit the constants."}, "notes": ["The DFT code strained the relaxed crystal in PBE0. Its stresses are corrected for a coarse k-mesh by runs of r²SCAN."], "values": {"bulk_modulus_in_GPa": 204, "shear_modulus_in_GPa": 98, "Young's_modulus_in_GPa": 253}, "structure": {"cell": {"a": 5.583}, "sites": [["Th", "4a", 0, 0, 0], ["O", "8c", 0.25, 0.25, 0.25]], "relaxed_in": "PBE0", "starting_structure": "a measured one from the Crystallography Open Database"}, "notes_on_the_results": {"notes": ["Elastic constants in GPa (atoms relaxed under strains of about 1%): C₁₁ = 384, C₁₂ = 115, C₄₄ = 79.1.", "A polycrystal, by Hill's mean: bulk modulus 204 GPa, shear modulus 98.0 GPa, Young's modulus 253 GPa, Poisson's ratio 0.29.", "Held at PBE0's lattice and not its own, and with its atoms relaxed, r²SCAN gives a bulk modulus of 209 GPa and a shear modulus of 96.5 GPa."]}, "run_times": {"this_calculation": ["r²SCAN relaxation in a fixed cell for the elastic constants, 3 runs (3 atoms, 432 k-points): from 4 s (1 step) to 6 s (3 steps) on 4 vCPUs, summing to 14 s.", "PBE0 relaxation in a fixed cell for the elastic constants, 2 runs (3 atoms, 4×4×4 k-mesh, 3 steps): 6 to 7 s each on 16 vCPUs (Intel Xeon).", "r²SCAN single point for the elastic constants, 4 runs (3 atoms): from 3 s (4×4×4 k-mesh) to 4 s (432 k-points) on 4 vCPUs (Intel Xeon), summing to 15 s.", "Together these used 5.4 vCPU-minutes."]}}